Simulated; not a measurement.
{"material": "A free film of hexagonal (P-3m1) La2O3 with (0001) faces, 4 layers of cations thick, at -2% biaxial strain, bare", "series": ["A free film of hexagonal (P-3m1) La2O3 with (0001) faces, 4 layers of cations thick, bare. What changes is the strain."], "method": "Plane-wave PAW DFT in VASP 6.6.1, with static nuclei and a 600 eV cutoff, on a neutral periodic film of La4O6 with 14 Å of vacuum and a dipole correction. It was cut from the crystal's r²SCAN+rVV10 structure (indexed on a cell of 3.927, 3.927 and 6.079 Å at 90.0°, 90.0° and 120.0°), with a face of 3.849 × 3.849 Å at 60.0°. Energies are on a 2×4 k-mesh that is shifted off Γ. Levels are on a 4×4 one with Γ, which can miss a band's edge, and so are HSE06's energies, as differences from r²SCAN+rVV10's. One-shot HSE06 is HSE06's energy and levels on r²SCAN+rVV10's orbitals, without self-consistency. There is no vibrational energy, substrate or electrode. The learned potential PET-MAD, with an electrostatic term of ours, relaxed 129 arrangements of a face on 1 cut between the layers of cations, with the inside held, and then 10 whole films. With its steps, r²SCAN+rVV10 relaxed 1 structure. No larger cell was searched, and no other phase unless the film fell into it. Every atom was free, with no symmetry. The other functionals' values are single points on that structure and on its crystal's. By our own marks, a film keeps its phase if at most a twentieth of its middle layers' bonds break, as few are new, and as vectors they lie within 0.35 Å of the crystal's on average. A bond that moves by over 1.2 Å counts as broken.", "known_errors": ["r²SCAN+rVV10's bare surface energies, as means over Wulff shapes, against 17 measured on oxides, nearly all by calorimetry on powders: 28% off on average (our mark is 25%), and 7 are too large in size; the changes between them are 79% off (mark 50%), and 37 of 49 go the right way. This missed our marks. The measurements disagree too: monoclinic ZrO2 has 3.45 J/m² by its heat of solution (Radha et al., 2009), and 1.93 by that of adsorbing water (Drazin and Castro, 2015).", "r²SCAN+rVV10's shifts of the outer atoms, against 18 from diffraction on TiO2, Al2O3, MgO and ZnO: 64% off on average (our mark is 40%), and 12 are too large in size; 16 of 18 have the right sign. This missed our marks.", "The crystals' ionisation energies in HSE06, one-shot or self-consistent, against 9 from photoemission on oxides and GaN: 7% off on average (our mark is 10%), and 3 are too large in size; the changes between them are 71% off (mark 50%), and 24 of 27 go the right way. This missed our marks.", "A search with twice the effort, from another seed, found a lower form, by over 0.02 J/m², in 0 of 40 bare films that keep their phase. The largest gain was 0.00 J/m², or 0% of their mean surface energy.", "The records give the forms so found, but a film with no such start may have missed as much.", "In PBEsol, Quantum ESPRESSO's energies for each area differ from VASP's by 1.1% on average, in 82 of our bare films.", "On average over the 28 of our bare La2O3 films that had both, one-shot HSE06 differs from self-consistent HSE06 by 0.1% in the energy for each area, +0.13 eV (+2.4%) in the ionisation energy and +0.15 eV (+3.5%) in the gap."], "thickness_at_the_crystal's_density_nm": 1.25, "r²SCAN+rVV10_phase": "Of the 20 bonds that its middle has as cut, it has broken 0, and it has made 0 new. As vectors they lie 0.01 Å from the crystal's. The coordination there is 5.9. So it keeps its phase.", "energies": {"about": "The film's energy over that of its crystal under the same strain, for the area of its two faces, so it's their mean.", "surface_energy_J_per_m2": {"r²SCAN+rVV10": 0.891, "r²SCAN": 0.704, "PBEsol": 0.703, "LDA": 0.878, "one-shot HSE06": 0.625, "HSE06": 0.627, "spread_as_percent_of_the_main_value": 30}, "the_compound's_usual_phase": "hexagonal (P-3m1)", "the_film's_energy_over_that_phase's_crystal_meV_per_cation": {"r²SCAN+rVV10": 381.8, "r²SCAN": 310.5, "PBEsol": 292.0, "LDA": 348.6, "one-shot HSE06": 267.4, "HSE06": 269.2}, "its_own_crystal's_part_of_that_meV_per_cation": {"r²SCAN+rVV10": 25.0, "r²SCAN": 28.6, "PBEsol": 10.5, "LDA": -2.9, "one-shot HSE06": 17.2, "HSE06": 18.1}}, "r²SCAN+rVV10_stress": {"about": "The film's stress beyond its crystal's, as the mean of its two faces. It's positive where a face would shrink, and x is along the cell's first axis.", "surface_stress_N_per_m": {"xx": 2.86, "yy": 2.87, "xy": 0.01}, "the_crystal's_own_GPa": {"xx": -5.07, "yy": -5.05, "xy": 0.01}}, "levels_eV": {"the_top's_vacuum_over_the_bottom's": {"r²SCAN+rVV10": 0.0, "r²SCAN": 0.0, "PBEsol": 0.0, "LDA": 0.0, "HSE06": 0.0}, "about_the_edges": "Against the vacuum beside each face. The film's own edges are its last filled and first empty levels, wherever in the film they lie. The crystal's edges are those of the bulk, placed by the mean potential at the middle layers' cations, so they leave out surface states and confinement.", "the_film's_own_edges": {"r²SCAN+rVV10": {"top": {"ionisation_energy": 6.06, "electron_affinity": 1.55}, "bottom": {"ionisation_energy": 6.06, "electron_affinity": 1.55}, "gap": 4.51}, "one-shot HSE06": {"top": {"ionisation_energy": 6.77, "electron_affinity": 0.96}, "bottom": {"ionisation_energy": 6.77, "electron_affinity": 0.96}, "gap": 5.8}, "HSE06": {"top": {"ionisation_energy": 6.7, "electron_affinity": 1.07}, "bottom": {"ionisation_energy": 6.7, "electron_affinity": 1.07}, "gap": 5.64}}, "the_crystal's_edges": {"r²SCAN+rVV10": {"top": {"ionisation_energy": 5.96, "electron_affinity": 1.7}, "bottom": {"ionisation_energy": 5.96, "electron_affinity": 1.7}, "gap": 4.26}, "one-shot HSE06": {"top": {"ionisation_energy": 6.67, "electron_affinity": 1.18}, "bottom": {"ionisation_energy": 6.67, "electron_affinity": 1.18}, "gap": 5.49}, "HSE06": {"top": {"ionisation_energy": 6.6, "electron_affinity": 1.22}, "bottom": {"ionisation_energy": 6.6, "electron_affinity": 1.22}, "gap": 5.38}}}, "r²SCAN+rVV10_structure": {"about": "Coordinations are Hoppe's effective ones, with their weighted bond lengths. An anion's charge is Bader's, with its hydrogens'. A face's anions are those down to 1.2 Å under its outer layer of cations.", "space_group_within_0.05_A": "P-3m1", "its_cut_leaves_two_like_faces": true, "the_crystal": {"coordination": 5.9, "bond_A": 2.428, "bader_charge_e": 2.07, "anions": ["2 O on 4 cations at 2.37 Å, -1.36 e", "1 O on 6 cations at 2.70 Å, -1.43 e"]}, "layers_of_cations_from_the_top": {"coordination": [4.7, 5.9, 5.9, 4.7], "bond_A": [2.405, 2.429, 2.429, 2.405], "bader_charge_e": [2.07, 2.07, 2.07, 2.07]}, "spacings_between_them_A": [3.07, 3.17, 3.07], "their_changes_from_the_crystal's_percent": [0.1, 0.0, 0.1], "each_face's_anions_and_any_foreign_ones_inside": {"top": ["1 O on 3 cations at 2.32 Å, -1.36 e"], "bottom": ["1 O on 3 cations at 2.32 Å, -1.36 e"]}, "cell_A": [[3.849, 0.0, 0.0], [1.924, 3.333, 0.0], [0.0, 0.0, 24.6]], "fractional_positions": {"O": "0.6655 0.6678 0.7159; 0.9986 0.0013 0.6264; 0.3317 0.3347 0.5362; 0.6651 0.6680 0.4638; 0.9983 0.0014 0.3736; 0.3315 0.3348 0.2841", "La": "0.3319 0.3346 0.6892; 0.6653 0.6679 0.5644; 0.3316 0.3347 0.4356; 0.6651 0.6680 0.3108"}}, "run_times": ["a crystal's r²SCAN+rVV10 relaxation in VASP, with steps from PET-MAD, 2 runs (5 atoms): 313 to 461 s each on 8 vCPUs (AMD EPYC).", "a search of the faces with the learned potential PET-MAD, 2 runs (10 atoms): 83 to 93 s each on 16 vCPUs (AMD EPYC).", "a film's r²SCAN+rVV10 relaxation in VASP, with steps from PET-MAD (10 atoms): 343 s on 8 vCPUs (AMD EPYC).", "a film's single points in VASP, in r²SCAN+rVV10, r²SCAN, PBEsol and the LDA, with Bader's charges by critic2 (10 atoms): 349 s on 8 vCPUs (AMD EPYC).", "a film's one-shot HSE06 single point in VASP, after one in r²SCAN+rVV10 (10 atoms): 275 s on 8 vCPUs (AMD EPYC).", "a film's HSE06 single point in VASP, after one in r²SCAN+rVV10 (10 atoms): 1,740 s on 16 vCPUs (AMD EPYC).", "a crystal's single points in VASP, in r²SCAN+rVV10, r²SCAN, PBEsol and the LDA, with Bader's charges by critic2, 3 runs (5 atoms): 148 to 186 s each on 8 vCPUs (AMD EPYC).", "a crystal's one-shot HSE06 single point in VASP, after one in r²SCAN+rVV10, 3 runs (5 atoms): 136 to 155 s each on 8 vCPUs (AMD EPYC).", "a crystal's HSE06 single point in VASP, after one in r²SCAN+rVV10, 3 runs (5 atoms): 1,448 to 2,698 s each on 16 vCPUs (AMD EPYC)."]}